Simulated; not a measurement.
{"fragment": "H2", "formula": "H2", "covered_by": "Co(Cp)*, 3 in the cell, or 2.0 a nm²", "abbreviations": {"Cp": "cyclopentadienyl, C5H5"}, "face": "CoSi₂(111)", "about": "Part of a network of reactions for the thermal atomic layer deposition of CoSi2 on itself. The slab was cut from the crystal at rev-vdW-DF2's lattice (a = 5.349 Å), and is 10.7 Å thick, with its lowest 50% of atoms held and Si outermost. In rev-vdW-DF2 it had the lowest surface energy of 18 endings of 9 low-index faces that aren't polar, each in its smallest cell, at chemical potentials midway between those of the film's equilibria with its two neighbouring solids. In rev-vdW-DF2's tests of this slab with Cl, CO and an adatom, a finer k-mesh than the energies' moved an energy of adsorption by up to 0.02 eV (1.6%), a wider cell (where the site was the same) by 0.01 eV (1.2%), and more held layers by 0.09 eV (7.5%), where the percentages are of those energies' mean size.", "method": "Plane-wave PAW DFT in our DFT code. rev-vdW-DF2 made the structures and vibrations, from starts that learned potentials proposed, and r²SCAN+rVV10, optB88-vdW and RPBE are single points on those structures. optB88-vdW is close kin to rev-vdW-DF2, so their agreement shows little. RPBE has no dispersion, so it binds large fragments too weakly, to the slab and to each other. A star marks what is adsorbed. Energies are electronic, with no zero-point energy unless they say so. PET-MAD ran with D3 dispersion. The slab is Co48Si96, with its lowest 72 atoms held, in a cell of 1.49 nm² by 27.5 Å, with a dipole correction. Its k-mesh is 2×2 shifted for structures and 3×3 shifted for energies, which are extrapolated from a Gaussian smearing of 0.2 eV. Each energy had a search for lower electronic states. rev-vdW-DF2's also tested for a magnet, and the other methods have spin only where it found one. In a bond or a structure the slab's atoms are marked (s) and the layer's (l), and z is from the slab's highest atom under the layer alone. Atoms count as bonded within 1.22 times the sum of their covalent radii plus 0.1 Å, and hollows of different stacking aren't told apart. Wavenumbers are with the slab held still, so by the reduced mass the stretch of a bond to one of its atoms is too low, by up to about half where that atom is much the lighter. The layer is held still too, so the stretch of a heavy atom's bond to one of its light atoms can be several times too low. The layer's copies are spectators, and whatever the equation names is added to them. Every structure has that same count, which stay whole on the slab but are arranged anew, and its energy is taken against the layer alone, as its own search arranged it, which needn't be the lowest way. What is added can squeeze the spectators into the rest of a small cell, which can cost more than on a wide face at this coverage. Only a metal atom that is added, bare or in a complex, may bond to spectators, and not if one of its ligands is their like. Any other bond to one counts as another species, and so as another step. Whether such a layer would form, or last at a process's temperature, isn't tested here.", "the_layer_alone_in_rev-vdW-DF2": {"copies_by_their_bonds": {"Co to 3 Co and 4 Si": 3}}, "known_errors": ["Against 9 binding energies of H, O and small molecules on Ru, Rh and Ir, derived from measurements, the mean absolute error was 0.33 eV (29% of the mean size) in rev-vdW-DF2, 0.49 (43%) in r²SCAN+rVV10, 0.33 (29%) in optB88-vdW and 0.29 (25%) in RPBE. In rev-vdW-DF2, all of them were too strong. RPBE's error is mostly that of NH₃ and two alkanes, which it binds too weakly or not at all. In rev-vdW-DF2, 7 differences between them of over 0.2 eV (0.61 on average) were 25% off, and 100% had the right sign. So rev-vdW-DF2 missed our pass mark (0.2 eV and 25%, with differences under 50% off and 85% right in sign). Trends between faces are barely tested. No measured case had a halogen, a precursor or a large ligand, or was on Mo or a compound.", "That check is of clean faces. Among spectators only two values were checked, water's binding among O on Ru and CO's barrier to burning among O on Rh (with 0.44 of a layer, against the measured 0.5), and the mean absolute error was 0.18 eV (20% of the mean size) in rev-vdW-DF2, 0.33 (37%) in r²SCAN+rVV10, 0.18 (21%) in optB88-vdW and 0.27 (30%) in RPBE. These are too few for a pass.", "A lower arrangement may exist. A fragment that is no step's reactant has seldom had such a start.", "Of 161 random states and tops on covered faces, a search twice as long from another seed found one lower by over 0.1 eV for 29 (18%), by 1.12 eV at most, and only a higher one for 25. It found one for 1 of the 2 that had none.", "In 14 random cases with no spin in the narrower cells, VASP's r²SCAN+rVV10 gave the saddles' heights over their two ends within 0.008 eV of this program's on average (1.0% of their mean size), and 0.04 eV at worst."], "search": "The learned potential PET-MAD relaxed 56 starts, and then 32 changes to the lowest. The starts brought the free molecule down onto the layer or into a hole in it, or took its poses from the clean face, so a lower form may lie behind a barrier. Another learned potential relaxed the lowest again. DFT relaxed 4 of the proposed structures.", "reaction": "H2(g) → H2*", "its_energy_eV": {"covered": {"rev-vdW-DF2": -0.1, "r²SCAN+rVV10": -0.08, "optB88-vdW": -0.12, "RPBE": 0.02, "range": "0.14 eV, of values near zero (0.04 eV without RPBE)", "signs": "too near zero to tell"}, "clean": {"rev-vdW-DF2": -0.05, "r²SCAN+rVV10": -0.04, "optB88-vdW": -0.06, "RPBE": 0.01}}, "rise_from_the_clean_face_eV": {"rev-vdW-DF2": -0.05, "r²SCAN+rVV10": -0.04, "optB88-vdW": -0.06, "RPBE": 0.0, "range": "0.06 eV, of values near zero (0.02 eV without RPBE)", "signs": "too near zero to tell"}, "in_rev-vdW-DF2": {"bonded": "it lies clear of the slab", "bonded_on_the_clean_face": "no bond to the slab", "bonds_to_the_slab_Å": "none, and the nearest contact is 3.07 Å", "own_bonds_Å": {"H1–H2": 0.76}, "bader_charge_e": -0.01, "bader_charges_e": {"H1": -0.02, "H2": 0.0}, "work_function_eV": {"the_layer_alone": 3.47, "with_it": 3.46}, "wavenumbers_cm-1": "130 164 171 302 315 4211", "to_the_nearest_spectators_Å": ["H2–H(l) 2.73", "H2–H(l) 2.79", "H2–H(l) 2.82"], "structure_Å": "H1 0.00 0.00 3.81; H2 0.00 0.00 3.06; H(l) -2.31 -1.41 2.80; H(l) 2.43 1.35 2.80; H(l) -0.15 2.81 2.80"}, "notes": ["Some of the clean face's values are from a cell of another width."], "run_times": ["a search for a fragment's layers with the learned potential PET-MAD (232 atoms): 5,628 s on 16 vCPUs (AMD EPYC).", "anneals by molecular dynamics, and relaxations with a learned potential, and not DFT (177 atoms): 134 s on one shared H100.", "relaxations with a learned potential, and not DFT, 2 runs (177 to 179 atoms): 2 s each on one shared H100.", "rev-vdW-DF2 relaxation of a slab in our DFT code, 8 runs (177 to 179 atoms): 290 to 778 s each on 16 vCPUs (AMD EPYC, Intel Xeon).", "rev-vdW-DF2 single point on a slab in our DFT code, with a search for lower electronic states, 4 runs (177 to 179 atoms): 52 to 1,958 s each on 16 vCPUs (AMD EPYC, Intel Xeon).", "a search for a fragment's poses with the learned potential PET-MAD (146 atoms): 315 s on 16 vCPUs (AMD EPYC).", "a search for a fragment's poses among spectators with the learned potential PET-MAD (179 atoms): 653 s on 16 vCPUs (AMD EPYC).", "r²SCAN+rVV10 single point on a slab in our DFT code, with a search for lower electronic states, 2 runs (177 to 179 atoms): 482 to 832 s each on 16 vCPUs (Intel Xeon).", "optB88-vdW single point on a slab in our DFT code, with a search for lower electronic states, 2 runs (177 to 179 atoms): 166 to 294 s each on 16 vCPUs (AMD EPYC, Intel Xeon).", "RPBE single point on a slab in our DFT code, with a search for lower electronic states, 2 runs (177 to 179 atoms): 71 to 72 s each on 16 vCPUs (AMD EPYC).", "rev-vdW-DF2 force constants of an adsorbate by finite differences in our DFT code (179 atoms): 306 s on 16 vCPUs (AMD EPYC)."]}